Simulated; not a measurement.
{"formula": "MgPd3", "space_group": "Pm-3m", "property": "surface energy and work function", "of": {"face": "(1 1 1)", "termination": "MgPd3, with MgPd3 at 2.27 Å beneath it as cut"}, "method": {"name": "r²SCAN on a slab", "program": "dft", "known_error": "In our r²SCAN tests, work functions were 0.2 eV too low on average and up to 0.7 (37 faces of 16 crystals), and five elements' mean surface energies within 21% of measurement; compounds' are untested."}, "notes": ["The surface stress is rough: in our test on one face of a metal, it went from 0.8 to 1.9 N/m with the mesh and the thickness.", "The cut breaks 22.4 Mg–Pd (2.78 Å) and 22.4 Pd–Pd (2.78 Å) bonds per nm², for the two new faces together.", "The slab is bare and stoichiometric. A learned potential (PET-OMat) chose its cut and starting positions, from which r²SCAN relaxed it. A reconstruction may have been missed, and no other thickness was tried.", "The remaining notes are on the crystal's structure and ground state.", "A real form can lie above another if it is made at high pressure or temperature. DFT can also misrank two forms, as r²SCAN puts rutile above anatase, and hcp Co above bcc."], "caution": "The crystal's structure or ground state is in some doubt; see the notes after the results.", "values": {"surface_energy_J_per_m2": 1.37, "work_function_eV": 4.6, "tensile_surface_stress_averaged_over_directions_N_per_m": 1.7, "outer_atoms_move_out_from_slab_middle_A": {"Mg": -0.03, "Pd": -0.03}}, "structure": {"cell": {"a": 3.931}, "sites": [["Mg", "1a", 0, 0, 0], ["Pd", "3c", 0, 0.5, 0.5]], "relaxed_in": "r²SCAN", "starting_structure": "a calculated one from the Materials Project", "slab": {"atoms": 28, "thickness_A": 15.9, "surface_cell": {"a": 5.56, "b": 5.56, "gamma": 60.0}}}, "ground_state": {"method": "r²SCAN", "program": "dft", "energy_above_hull_meV_per_atom": 8, "magnetic_order": "none"}, "notes_on_the_results": {"notes": ["The remaining notes are on the crystal's structure and ground state.", "The crystal lies 8 meV per atom above another structure of this formula, one from the Materials Project in space group I4/mmm."]}, "run_times": {"this_property": ["The learned potential PET-OMat, first guess at the structure, which DFT may not use (4 atoms): 9 s on 4 vCPUs (Intel Xeon).", "The learned potential PET-OMat, screening and relaxations of candidate slabs, 3 runs (at most 112 atoms): from 28 s (1 face) to 50 s (8 faces) on 16 vCPUs, summing to 1.9 min.", "r²SCAN relaxation in a fixed cell, 4 runs (cell with vacuum): from 20 s (28 atoms, 49 k-points, 4 steps) to 1.9 min (48 atoms, 35 k-points, 5 steps) on 16 vCPUs, summing to 3.6 min.", "r²SCAN single point, 6 runs: from 12 s (4 atoms, 3,332 k-points) to 3.0 min (16 atoms, 196 k-points, cell with vacuum) on 4 vCPUs (Intel Xeon), summing to 7.5 min.", "r²SCAN single point, 2 runs (cell with vacuum): 71 s (24 atoms, 140 k-points) and 1.7 min (48 atoms, 70 k-points) on 16 vCPUs (Intel Xeon).", "Together these used 2.8 vCPU-hours.", "These runs were for 4 cuts of its faces together."]}}